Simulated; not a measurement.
{"formula": "Cd4TeSe3", "space_group": "P-43m", "property": "barrier to an ion's migration", "of": {"ion": "Cd", "charge": 2, "mechanism": "vacancy", "path": "the easiest"}, "method": {"name": "r²SCAN+rVV10 in a supercell, on paths from nudged elastic bands in the learned potential PET-MAD", "program": "The DFT code, with UPET 0.3.1 and ASE 3.30 for the paths", "known_error": "For doubly charged ions in crystals without moments we have compared only four barriers with measurements, which plain r²SCAN missed by 0.1 to 0.3 eV, three of them too low."}, "notes": ["The barrier is the least energy, above the lowest form of one isolated vacancy, at which the hops that were found join into an endless path. The energy to make the vacancy, its binding to other defects, and zero-point motion are left out.", "The supercell has 64 atoms and repeats every 12.4 Å, with the crystal's lattice held. The vacancy is made by removing Cd²⁺, against a uniform background charge, so no polaron goes with it.", "The potential's own values and the size corrections come from structures that the learned potential PET-MAD relaxed and DFT didn't. The potential was trained on r²SCAN, and has no notion of charge.", "Each energy has its own size correction, for the strain between the defect and its periodic copies, which the potential finds in a cell of 256 atoms. By a sum over point charges, the charge's interaction with its copies makes the barrier too high by about 0.5 eV divided by the static permittivity, which wasn't calculated.", "Fixed settings of the search for hops, unless a run says otherwise: BFGS relaxes the defect's forms to 0.015 eV/Å or for 150 steps, whichever comes first. A band starts with 5 to 9 images between its ends, and has springs of 1 eV/Å² and the improved tangent. FIRE moves it to 0.3 eV/Å or for 25 steps, and then, with its top image climbing and looser limits for the others, to 0.04 eV/Å or for 80 steps. A band that passes a resting place is split there. A top image that hasn't settled is then moved on its own, by BFGS. A hop is given up if its ends relax to other places, if over 0.12 eV/Å is left on its top image, or if an atom jumps over 2.2 Å between images. In a larger cell BFGS relaxes each form and saddle to 0.01 eV/Å or for 110 steps, with a saddle kept from moving along its band. Any band still running 120 minutes into the search is stopped, and so is any relaxation at 180 minutes.", "Fixed settings of DFT's correction of a hop: it takes up to 10 quasi-Newton steps, which start from the potential's force constants and move no atom over 0.2 Å. They end once the next is predicted to change the energy by under 0.02 eV, or 0.06 after the last that is allowed, and that change is added. A saddle whose first forces reach 0.15 eV/Å (rms) is also tested by a step off it, if any step is left.", "The values leave out spin–orbit coupling.", "The remaining notes are on the crystal's structure and ground state.", "Without spin–orbit coupling, a narrow gap in r²SCAN+rVV10 of a compound of Sb, Te, Hg or Tl can be too wide as well as too narrow.", "With spin–orbit coupling a gap in r²SCAN+rVV10 is usually too narrow, so it needn't be nearer the real one than the gap without."], "caution": "Some of these results are doubtful; see the notes after them.", "structure": {"cell": {"a": 6.206}, "sites": [["Cd", "4e", 0.2589, 0.2589, 0.2589], ["Te", "1a", 0, 0, 0], ["Se", "3c", 0, 0.5, 0.5]], "relaxed_in": "r²SCAN+rVV10", "starting_structure": "an ordered model of a disordered alloy, made by putting other elements into a structure from the Materials Project or the Crystallography Open Database and relaxing it with the learned potential PET-OMat"}, "values": {"barrier_eV": 0.78, "path_crosses_the_crystal": "in all three directions", "hops_calculated_in_DFT": [{"between": "two Cd sites", "length_Å": 4.39, "direction": "along ⟨110⟩", "saddle_above_the_lowest_form_eV": 0.78}], "neighbours_of_the_moving_ion": {"at_the_limiting_saddle": "2 Se at 2.54 to 2.78 Å and 2 Te at 2.93 to 3.04 Å", "nearest_other_atom_there": "Se at 3.40 Å", "nearest_Se_there_had_they_not_moved": "2.21 to 2.87 Å", "nearest_Se_when_it_is_on_its_lattice_site": "3 at 2.66 Å"}, "size_correction_in_the_barrier_eV": -0.04, "by_the_learned_potential_alone": {"barrier_eV": 0.84, "energies_along_the_limiting_hop_without_size_correction_eV": [0.0, 0.09, 0.32, 0.59, 0.83, 0.88, 0.77, 0.43, 0.14, 0.06, 0.01], "limiting_hop_bows_by_Å": 0.7}}, "ground_state": {"method": "r²SCAN+rVV10", "program": "dft", "energy_above_hull_meV_per_atom": 11, "magnetic_order": "none"}, "notes_on_the_results": {"notes": ["For the vacancy, DFT's energy is that of a structure which the potential relaxed and DFT didn't, since DFT's forces on it were already small.", "On the potential's vacancy and saddle, r²SCAN+rVV10 found forces of 0.04 eV/Å (rms). Relaxing the saddle in r²SCAN+rVV10 moved atoms by up to 0.16 Å. That took 1 step for the saddle.", "In the supercell the potential has 0.88 eV for the saddle that limits its own easiest path, and on the same structures, with no atom moved, a second potential, PET-OMat, has 0.83 eV.", "The search follows a limited number of forms and hops, and can miss a lower path. Of 4 candidate hops, 3 were followed to a saddle."]}, "run_times": {"this_property": ["The learned potential PET-MAD, relaxations and nudged elastic bands for a vacancy's hops (63 atoms, at least 3 paths, minima and saddles relaxed again with 255 atoms): 2.2 min on 16 vCPUs (AMD EPYC).", "The learned potential PET-MAD, finite-difference Hessian to precondition DFT's steps, 2 runs (63 atoms): 51 to 52 s each on 4 vCPUs (AMD EPYC).", "r²SCAN+rVV10 single point, 3 runs (63 atoms, 4 k-points, charged cell): 14 to 28 s each on 16 vCPUs (AMD EPYC), summing to 63 s.", "Together these used 60 vCPU-minutes."]}}